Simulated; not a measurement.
{"formula": "C12H14N4O5", "space_group": "P-1", "property": "relaxed structure and formation energy", "method": {"name": "r²SCAN+rVV10", "program": "dft", "known_error": "On molecular and organic crystals with hydrogen in our tests, none with a Hubbard U, it put 14 formation energies 0.1 eV per atom below their measured enthalpies, and made volumes 5% too small, on average. Its competing phases and elements may have used any of our builds. Put on one zero, their energies agreed within 0.13 meV per atom in nine of ten, but about one magnetic run in fifty ended in another state."}, "notes": ["The hull is built from a list of measured and predicted phases of these elements, in the same method. Most of those were relaxed by a learned potential and then loosely by DFT, which in a few left the potential's cell as it was.", "The formation energy leaves out zero-point energy, which matters with so much hydrogen, and in our tests those of compounds rich in N–H bonds lay 0.06 to 0.19 eV per atom below their measured enthalpies.", "The cohesive energy is relative to free atoms, and not to free molecules.", "An organic compound can lie far above the hull and still keep, since its bonds change only over high barriers.", "The groups are judged by their atoms' distances, and leave out bonds to metals.", "A label such as C1 counts that element's sites, in the structure's order.", "The formation energy is relative to graphite, H₂ molecules, O₂ molecules and N₂ molecules.", "Our list of phases has no other structure of this formula, so none was compared."], "caution": "Some of these results are doubtful; see the notes after them.", "structure": {"cell": {"a": 6.549, "b": 6.966, "c": 14.863, "alpha": 96.85, "beta": 98.2, "gamma": 105.76}, "sites": [["C", "2i", 0.1216, 0.0998, 0.1382], ["C", "2i", 0.188, 0.0292, 0.2984], ["C", "2i", 0.1923, 0.1714, 0.2396], ["C", "2i", 0.198, 0.4917, 0.7235], ["C", "2i", 0.1992, 0.5972, 0.6515], ["C", "2i", 0.2618, 0.5948, 0.8158], ["C", "2i", 0.2629, 0.8099, 0.6662], ["C", "2i", 0.2705, 0.9259, 0.5919], ["C", "2i", 0.2889, 0.2836, 0.4216], ["C", "2i", 0.3015, 0.4248, 0.3622], ["C", "2i", 0.325, 0.8076, 0.832], ["C", "2i", 0.3249, 0.9125, 0.7588], ["H", "2i", 0.0903, 0.1884, 0.0147], ["H", "2i", 0.1478, 0.8694, 0.2711], ["H", "2i", 0.1501, 0.3283, 0.7104], ["H", "2i", 0.1477, 0.5162, 0.5814], ["H", "2i", 0.1957, 0.3388, 0.8732], ["H", "2i", 0.2071, 0.3884, 0.1076], ["H", "2i", 0.1973, 0.7427, 0.0897], ["H", "2i", 0.2223, 0.9249, 0.4621], ["H", "2i", 0.2883, 0.5617, 0.9525], ["H", "2i", 0.3229, 0.3263, 0.4959], ["H", "2i", 0.3509, 0.5855, 0.3891], ["H", "2i", 0.3725, 0.8905, 0.902], ["H", "2i", 0.3801, 0.1597, 0.7137], ["H", "2i", 0.4224, 0.7256, 0.1239], ["O", "2i", 0.0398, 0.914, 0.1094], ["O", "2i", 0.2101, 0.8235, 0.5072], ["O", "2i", 0.2931, 0.6614, 0.0775], ["O", "2i", 0.3321, 0.1153, 0.6062], ["O", "2i", 0.3841, 0.1164, 0.7763], ["N", "2i", 0.1474, 0.237, 0.0836], ["N", "2i", 0.2352, 0.086, 0.3894], ["N", "2i", 0.2533, 0.3694, 0.2711], ["N", "2i", 0.2639, 0.4902, 0.8864]], "relaxed_in": "r²SCAN+rVV10", "before_relaxation": {"source": "a measured one from the Crystallography Open Database", "space_group": "P-1", "cell": {"a": 6.778, "b": 7.038, "c": 15.05, "alpha": 96.59, "beta": 98.42, "gamma": 105.27}, "sites": [["C", "2i", 0.1192, 0.0963, 0.1372], ["C", "2i", 0.1808, 0.0288, 0.2966], ["C", "2i", 0.1868, 0.1684, 0.2377], ["C", "2i", 0.1988, 0.4929, 0.719], ["C", "2i", 0.2014, 0.6011, 0.6489], ["C", "2i", 0.2601, 0.5905, 0.8094], ["C", "2i", 0.2678, 0.8105, 0.6645], ["C", "2i", 0.274, 0.9271, 0.5909], ["C", "2i", 0.2877, 0.2816, 0.4166], ["C", "2i", 0.2984, 0.4187, 0.3567], ["C", "2i", 0.3252, 0.7983, 0.8265], ["C", "2i", 0.3293, 0.9066, 0.7552], ["H", "2i", 0.1, 0.203, 0.024], ["H", "2i", 0.1398, 0.8907, 0.272], ["H", "2i", 0.1554, 0.3512, 0.7063], ["H", "2i", 0.1571, 0.5325, 0.5881], ["H", "2i", 0.196, 0.359, 0.869], ["H", "2i", 0.211, 0.374, 0.103], ["H", "2i", 0.215, 0.726, 0.082], ["H", "2i", 0.2216, 0.9044, 0.4697], ["H", "2i", 0.278, 0.551, 0.9355], ["H", "2i", 0.3212, 0.3283, 0.4803], ["H", "2i", 0.3432, 0.5569, 0.381], ["H", "2i", 0.3671, 0.8662, 0.8875], ["H", "2i", 0.396, 0.159, 0.729], ["H", "2i", 0.425, 0.718, 0.099], ["O", "2i", 0.0431, 0.9149, 0.1091], ["O", "2i", 0.2098, 0.8251, 0.5076], ["O", "2i", 0.2978, 0.6599, 0.0728], ["O", "2i", 0.3365, 0.1128, 0.604], ["O", "2i", 0.3946, 0.1091, 0.7759], ["N", "2i", 0.1412, 0.2332, 0.0836], ["N", "2i", 0.231, 0.0844, 0.3863], ["N", "2i", 0.2484, 0.3646, 0.2669], ["N", "2i", 0.2597, 0.4843, 0.8798]]}}, "values": {"formation_energy_eV_per_atom": -0.376, "energy_above_hull_meV_per_atom": 176, "cohesive_energy_eV_per_atom": 4.91, "band_gap_eV": 2.0, "gap_is_direct": false, "least_direct_gap_eV": 2.02, "density_g_per_cm3": 1.53, "volume_Å3_per_atom": 9.1, "magnetic_order": "none", "covalent_groups_of_non_metals_per_formula_unit": {"C5H5N3O": 1, "C7H7NO3": 1, "H2O": 1}, "dimensions_of_bonding": 0, "is_polar": false, "nearest_neighbours_Å": {"H–O": 0.97, "H–N": 1.01, "C–H": 1.08, "C–O": 1.25, "C–N": 1.32, "C–C": 1.37}, "neighbours": {"C1": "1 O at 1.25 Å, 1 N at 1.32 Å (O–C–N 123°) and 1 C at 1.49 Å", "C2, C9 and C10": "1 H at 1.08 to 1.09 Å, 1 N at 1.33 Å and 1 C at 1.39 Å (N–C–C 121 to 122°)", "C3 and C6": "1 N at 1.33 to 1.35 Å and 2 C at 1.39 to 1.49 Å", "C4, C5 and C11": "1 H at 1.08 to 1.09 Å and 2 C at 1.37 to 1.42 Å (C–C–C 120 to 121°)", "C7": "3 C (1 at 1.41, 1 at 1.42 and 1 at 1.44 Å)", "C8": "2 O at 1.25 and 1.32 Å and 1 C at 1.44 Å", "C12": "1 O at 1.35 Å and 2 C at 1.38 and 1.42 Å", "H1, H6 and H9": "1 N at 1.02 Å, facing 1 O at 1.88 to 1.96 Å (N–H···O 147 to 175°)", "H2, H3, H4, H10, H11 and H12": "1 C at 1.08 to 1.09 Å", "H5": "1 N at 1.01 Å, facing 1 O at 2.07 Å (N–H···O 150°)", "H7 and H14": "1 O at 0.97 Å, facing 1 O at 1.80 to 1.83 Å (O–H···O 164 to 174°)", "H8": "1 O at 1.02 Å, facing 1 N at 1.64 Å (O–H···N 179°)", "H13": "1 O at 1.01 Å, facing 1 O at 1.56 Å (O–H···O 153°)", "O1 and O4": "1 C at 1.25 Å", "O2 and O5": "1 H at 1.01 to 1.02 Å and 1 C at 1.32 to 1.35 Å", "O3": "2 H at 0.97 Å (104° apart)", "N1 and N4": "2 H at 1.01 to 1.02 Å (118 to 119° apart) and 1 C at 1.32 to 1.35 Å", "N2 and N3": "2 C at 1.33 Å (116 to 117° apart)"}, "lowest_mixture_of_other_formulas": [{"formula": "NH4CH2O2N", "space_group": "Ibam", "share_of_atoms": 0.471, "formation_energy_eV_per_atom": -0.731, "structure_is_from": "the Materials Project"}, {"formula": "C", "share_of_atoms": 0.286}, {"formula": "(NH4)2CO3·H2O", "space_group": "Pnma", "share_of_atoms": 0.243, "formation_energy_eV_per_atom": -0.855, "structure_is_from": "OQMD"}], "energy_above_that_mixture_meV_per_atom": 176}, "measured": ["Measured at 150 K: a = 6.778 Å, b = 7.038 Å, c = 15.050 Å, α = 96.59°, β = 98.42° and γ = 105.27° (Grobelny et al., CrystEngComm, 2011; COD 7206136). The relaxed volume is 5.8% smaller. In the measured cell, the relaxed fractional coordinates put every atom but H within 0.10 Å of its measured place, and every H within 0.38 Å. A measured place of H is often rough, above all where it was found with X-rays, which hardly see H and put it too near the atom that it is bonded to.", "Measured: volume 9.66 Å³/atom (150 K, diffraction)."], "notes_on_the_results": {"notes": ["DFT reaches this structure both by itself and after a learned potential has taken the relaxation's first steps. No distortion of lower symmetry was looked for, except any that an order of spins or orbitals brings, so the crystal may be unstable against one.", "Its volume ends 6% smaller than in the measured structure from which it began. The calculation leaves out thermal and zero-point expansion.", "The strongest bonds, judged by their lengths, form separate C₇H₇O₃N, C₅H₅ON₃ and H₂O groups, and the shortest contact between those is H–N at 1.64 Å. Between atoms other than H it is O–N at 2.67 Å.", "No moments survive from a start with parallel spins.", "The band gap is indirect, from Γ to the zone-boundary point k = (0.5, 0, 0). The least direct gap lies at a point near k = (−0.04, 0.22, 0.29). Here k is in the reciprocal axes of the conventional cell.", "In our tests on crystals of molecules, so narrow a gap in r²SCAN+rVV10 was typically 25 to 40% narrower than HSE06's, which may itself be too narrow."]}, "run_times": {"relaxation_and_ground_state": ["The learned potential PET-MAD, first guess at the structure, which DFT may not use (70 atoms): 66 s on 4 vCPUs (AMD EPYC).", "r²SCAN+rVV10 single point, 2 runs (70 atoms, 16 k-points, spin-polarised): 19 to 23 s each on 16 vCPUs.", "r²SCAN+rVV10 relaxation, 5 runs (70 atoms): from 12 s (16 k-points, 2 steps) to 43 s (16 k-points, 15 steps) on 16 vCPUs, summing to 2.1 min.", "r²SCAN+rVV10 single point with band energies, 2 runs (70 atoms, 16 k-points): 22 s (bands at 52 k-points) and 26 s (bands at 71 k-points) on 16 vCPUs (AMD EPYC).", "Together these used 62 vCPU-minutes."]}}